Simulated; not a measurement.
{"formula": "CsLiZrCl6", "space_group": "P-31c", "property": "orbital make-up of the electronic states", "method": {"name": "r²SCAN+rVV10, with Löwdin's projections of the states", "program": "our DFT code", "known_error": "In our tests on 61 crystals, our DFT code and VASP agreed within 0.05 eV on a centre and 1 point on a share nine times in ten, but another choice of orbitals often changes a share by 10 to 60% of itself, and typically moves a centre by 0.1 eV, or by 0.3 for an early metal's d and 0.7 for a metal's p."}, "notes": ["Our DFT code projects the states on free atoms' orbitals, made orthogonal by Löwdin's method, and our own script averages over energy, so counts and shares are approximate.", "A shell's centre is the mean energy of the middle 80% of its filled states, over all its element's atoms, and its marks are the means around their 10% and 90% points. Its count includes its share of the bonds, so a formally empty shell has one too.", "Energies are from the valence-band top, and states are counted down to −17 eV. A shell may have gaps between its marks, so its centre is a mean and needn't be a level. Weight in a distant band can pull a mark far out, and the centre too.", "The shares of the highest filled and the lowest empty state are means over any states that are degenerate with them. Those within 0.3 eV can differ, since a flatter band nearby can outweigh that state.", "The rest of the states lies in shells that aren't named, such as most elements' outer s, or in no orbital, as between the atoms. Most metals' empty p shells aren't projected on, so their neighbours' counts and shares take in part of that weight.", "The empty d shell of Cs isn't projected on, so the other atoms' shares take in part of that weight.", "These states are calculated without spin–orbit coupling, which would split Cs 5p.", "The remaining notes are on the crystal's structure and ground state.", "The gap of a halide in r²SCAN+rVV10 is typically 25 to 35% too narrow, by our tests."], "values": {"filled_shells": {"Cs 5p": {"electrons_per_atom": 6.0, "centre_eV": -5.74, "lower_mark_eV": -5.8, "upper_mark_eV": -5.4}, "Zr 4d": {"electrons_per_atom": 2.3, "centre_eV": null, "lower_mark_eV": null, "upper_mark_eV": -1.4}, "Cl 3p": {"electrons_per_atom": 5.5, "centre_eV": -1.14, "lower_mark_eV": -2.4, "upper_mark_eV": -0.1}}, "shares_within_0.3_eV_of_the_valence_band_top_percent": {"Cl 3p": 99, "the rest": 1}, "shares_within_0.3_eV_of_the_conduction_band_bottom_percent": {"Zr 4d": 78, "Cl 3p": 17, "the rest": 5}, "shares_of_the_highest_filled_state_percent": {"Cl 3p": 99, "the rest": 1}, "shares_of_the_lowest_empty_state_percent": {"Zr 4d": 79, "Cl 3p": 12, "the rest": 10}}, "structure": {"cell": {"a": 6.507, "c": 15.472}, "sites": [["Cs", "2b", 0, 0, 0], ["Li", "2c", "1/3", "2/3", 0.25], ["Zr", "2d", "2/3", "1/3", 0.25], ["Cl", "12i", 0.0082, 0.3736, 0.6574]], "relaxed_in": "r²SCAN+rVV10", "starting_structure": "a calculated one from the Alexandria database"}, "ground_state": {"method": "r²SCAN+rVV10", "program": "our DFT code", "energy_above_hull_meV_per_atom": 47, "magnetic_order": "none"}, "notes_on_the_results": {"notes": ["Part of Zr 4d lies far down, among the s bands, which pull its lower mark down to −11.6 eV, and can pull its centre too, which comes out at −2.89 eV, so neither is given as a value.", "The highest energy at which Cs 5p holds most of the states is −5.68 eV, and the next band begins 2.95 eV above that."]}, "run_times": {"this_property": ["Our DFT code, r²SCAN+rVV10 single point with density of states (18 atoms, 75 k-points, 400-point k-mesh for the density of states): 21 s on 16 vCPUs (AMD EPYC)."]}}